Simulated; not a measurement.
{"formula": "HfCoBi", "space_group": "F-43m", "property": "band gap under pressure", "method": {"name": "r²SCAN, from cells of slightly less and more volume with the shape and atoms relaxed, at 0 K", "program": "dft", "known_error": "In our tests of r²SCAN on nine mostly stiff crystals without moments, the gap's dE/d ln V was on average 1.0 eV from the measured one and its dE/dP 7 meV per GPa, though a soft crystal's error per GPa can be many times that."}, "notes": ["The slopes leave out spin–orbit coupling, which can change them."], "caution": "The crystal's structure or ground state is in some doubt; see the notes after the results.", "structure": {"cell": {"a": 6.151}, "sites": [["Hf", "4a", 0, 0, 0], ["Co", "4c", 0.25, 0.25, 0.25], ["Bi", "4b", 0.5, 0.5, 0.5]], "relaxed_in": "r²SCAN", "starting_structure": "a calculated one, made by putting other elements into a structure from the Materials Project or the Crystallography Open Database and relaxing it with the learned potential PET-OMat"}, "values": {"gap_slope_with_pressure_meV_per_GPa": 8.5, "gap_slope_with_log_volume_eV": -1.15, "least_direct_gap_slope_with_log_volume_eV": -7.4, "hydrostatic_bulk_modulus_GPa": 136}, "ground_state": {"method": "r²SCAN", "program": "dft", "energy_above_hull_meV_per_atom": 0, "band_gap_eV": 1.13, "band_gap_with_spin_orbit_eV": 1.11, "magnetic_order": "none"}, "notes_on_the_results": {"notes": ["With 2% less and more volume (steps of 0.02 in ln V), and the shape and atoms relaxed, the pressure changes by +2.84 and −2.59 GPa, which is a bulk modulus of 136 GPa.", "The r²SCAN gap changes by +23 meV when squeezed and by −23 meV when stretched, so dE/d ln V is −1.15 eV and dE/dP is 8.5 meV per GPa.", "The least direct gap changes by +148 meV when squeezed and by −148 meV when stretched, so its dE/d ln V is −7.40 eV and its dE/dP is 54.4 meV per GPa.", "The remaining notes are on the crystal's structure and ground state.", "Spin–orbit coupling narrows the gap in r²SCAN little, if at all. In our tests on such compounds of Pb, Bi or Po, that gap was typically 20 to 30% narrower than HSE06's, which may itself be too wide."]}, "run_times": {"this_property": ["r²SCAN relaxation in a fixed cell, 3 runs (3 atoms, 9×9×9 k-mesh, 1 step): 8 to 12 s each on 4 vCPUs (AMD EPYC), summing to 28 s.", "r²SCAN single point with band energies, 3 runs (3 atoms, 6×6×6 k-mesh, bands at 34 k-points): 7 s each on 4 vCPUs (AMD EPYC), summing to 21 s.", "Together these used 3.3 vCPU-minutes."]}}